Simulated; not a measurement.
{"formula": "Ag2Mn3V3O12", "space_group": "C2/c", "property": "Bader charges", "method": {"name": "r²SCAN+U (U = 1.7 eV on Mn and 1 eV on V), with Bader's analysis of the density", "program": "our DFT code", "known_error": "In our tests on over 100 crystals, our DFT code's and VASP's mean charges of an element differed by 0.01 e in the median, and by about 0.3 e at most, in perchlorates, where our DFT code's match a calculation with all the electrons."}, "notes": ["Sites are numbered by element in the order of the structure's list, and are given only where an element's atoms differ by 0.05 e or more.", "A range is over the atoms of one site, which the magnetic order or its distortion makes unlike.", "A Bader charge is not an oxidation state: in a salt it's usually smaller, and in an alloy it also counts how the atoms share the space.", "Our own script averages the atoms' charges, and gives any maximum of the density on a bond between two like atoms of a non-metal or metalloid to those atoms.", "The remaining notes are on the crystal's structure and ground state.", "In our tests on oxides of divalent Mn or Ni, the gap in r²SCAN with a U was mostly too narrow, by up to 1.8 eV.", "r²SCAN+U can choose the wrong magnetic order, or give one to a crystal that really has none."], "caution": "The crystal's structure or ground state is in some doubt; see the notes after the results.", "values": {"mean_charges_e": {"Ag": 0.74, "Mn": 1.72, "V": 2.27, "O": -1.12}, "charges_of_unlike_sites_e": {"Mn1": 1.62, "Mn2": {"from": 1.66, "to": 1.86}, "O1": -1.14, "O2": -1.06, "O3": -1.06, "O4": -1.12, "O5": -1.17, "O6": -1.17}, "mean_basin_volumes_Å3": {"Ag": 18.4, "Mn": 9.1, "V": 7.3, "O": 13.4}}, "structure": {"cell": {"a": 11.863, "b": 13.162, "c": 6.831, "beta": 111.93}, "sites": [["Ag", "4a", 0, 0, 0], ["Ag", "4e", 0, 0.4967, 0.25], ["Mn", "4e", 0, 0.7703, 0.25], ["Mn", "8f", 0.209, 0.3394, 0.6197], ["V", "4e", 0, 0.2066, 0.25], ["V", "8f", 0.2279, 0.3883, 0.1209], ["O", "8f", 0.0411, 0.2781, 0.4817], ["O", "8f", 0.1146, 0.1271, 0.2525], ["O", "8f", 0.1216, 0.099, 0.8233], ["O", "8f", 0.1575, 0.4951, 0.6019], ["O", "8f", 0.1613, 0.3262, 0.8806], ["O", "8f", 0.2154, 0.3183, 0.3272]], "relaxed_in": "r²SCAN+U (U = 1.7 eV on Mn and 1 eV on V)", "starting_structure": "a calculated one from the Materials Project"}, "ground_state": {"method": "r²SCAN+U", "program": "our DFT code", "energy_above_hull_meV_per_atom": 2, "magnetic_order": "ferromagnetic"}, "notes_on_the_results": {"notes": ["The remaining notes are on the crystal's structure and ground state.", "A distortion to a lower symmetry shifts atoms by up to 0.08 Å, which is averaged out in the structure that is given."]}, "run_times": {"this_property": ["Our DFT code, r²SCAN+U single point with Bader charges (40 atoms, 96 k-points, spin-polarised): 4.0 min on 16 vCPUs (AMD EPYC)."]}}